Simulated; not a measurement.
{"formula": "SrO2", "space_group": "Pnma", "property": "pair of antisites", "of": {"defect": "O and Sr on each other's sites", "charge": 0}, "method": {"name": "r²SCAN supercell, relaxed in a fixed cell", "program": "dft", "known_error": "It wasn't checked against measurement; in our tests larger cells changed it by up to 0.52 eV, and may change it by more where the two atoms aren't neighbours or leave their sites."}, "notes": ["Only the neutral defect was calculated, though in a crystal with a gap a charged one may cost less.", "An element's sites are numbered in the order in which the structure lists them.", "The remaining notes are on the crystal's structure and ground state.", "The crystal's structure is within 0.1 Å of space group Immm.", "The gap in r²SCAN is typically 20 to 30% too narrow, by our tests."], "caution": "The crystal's structure or ground state is in some doubt; see the notes after the results.", "structure": {"cell": {"a": 8.462, "b": 4.896, "c": 4.402}, "sites": [["Sr", "4c", 0.125, 0.25, 0.2427], ["O", "4c", 0.3705, 0.25, 0.574], ["O", "4c", 0.3798, 0.25, 0.9135]], "relaxed_in": "r²SCAN", "starting_structure": "a calculated one from the Materials Project"}, "values": {"energy_to_exchange_two_nearby_atoms_eV": null}, "ground_state": {"method": "r²SCAN", "program": "dft", "energy_above_hull_meV_per_atom": 23, "magnetic_order": "none"}, "notes_on_the_results": {"notes": ["Its energy isn't settled. Of the 19 atoms over 5.1 Å away, it moves 2 by more than the 0.5 Å that is allowed. The largest such move is O's 1.07 Å, so the supercell may be too small for it, or the crystal unstable. In a supercell of 72 atoms that repeats every 10.7 Å, the calculation gave 4.35 eV for the exchange of O2–Sr (3.66 Å). A lone swap's energy in this crystal may be very different, so nothing here counts as a value. A learned potential (PET-OMat) gave DFT its first guess. O1–Sr (2.54 Å), O2–Sr (2.60 Å), O2–Sr (2.56 Å) and O1–Sr (2.56 Å) don't count, since on relaxing one of the two atoms goes back to its own site. But the exchange of O1–Sr (2.54 Å) then leaves another defect, with an atom of O 1.1 Å from the nearest O site. That takes only about 1.3 eV, on the relaxation's k-points and with no further check, so the crystal may disorder more easily than its swap suggests.", "The remaining notes are on the crystal's structure and ground state.", "The crystal's relaxation moved far from the starting structure.", "The crystal lies 23 meV per atom above another structure of this formula, one from OQMD in space group C2/c.", "Another structure of this formula, a measured one (COD 1010114) in space group I4/mmm, lies 13 meV per atom below the crystal."]}, "run_times": {"this_property": ["The learned potential PET-OMat, relaxations of a supercell with an antisite pair, 2 runs (72 atoms, 4 defect positions): 2.6 to 3.2 min each on 16 vCPUs (AMD EPYC).", "r²SCAN relaxation in a fixed cell, 11 runs (72 atoms, 9 k-points): from 45 s (7 steps) to 5.3 min (26 steps) on 16 vCPUs, summing to 24 min.", "r²SCAN single point, 25 runs (72 atoms): from 40 s to 65 s (both of those: 9 k-points, spin-polarised) on 16 vCPUs (AMD EPYC), summing to 20 min.", "r²SCAN single point, 2 runs (12 atoms): 9 s (54 k-points) and 19 s (96 k-points) on 4 vCPUs (AMD EPYC).", "Together these used 13 vCPU-hours.", "Its runs, timed or not, include those on the perfect crystal."]}}